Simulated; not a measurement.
{"material": "amorphous Ca₀.₅P₀.₅O₁.₅N₀.₁₇ on Ge", "family": "amorphous insulators on silicon, germanium and other cubic channels", "design": {"channel": "Ge", "host": "Ca", "guest": "P", "share": 0.5, "nitrogen": 0.1}, "what": "one cell of amorphous Ca₀.₅P₀.₅O₁.₅N₀.₁₇", "formula": "Ca21N7O63P21", "method": "Quenched from the melt with the learned potential PET-MAD, which also gave the vibrations, and relaxed with its cell in r²SCAN (our DFT code). The gap with vibrations is from one snapshot, so its difference from the gap at rest is noisy. A gap is at Γ. It passes over one filled level for every 20 anions, and up to as many empty ones that are spread over fewer than ten atoms. The optical permittivity is from r²SCAN in VASP.", "check_against_measurements": {"summary": "This method failed its check, against internal photoemission from one group on 12 channels and photoemission from seven groups on silicon. Between channels, a change in the insulator's conduction edge over the channel's valence edge was 0.68 eV off (root mean square), where 0.5 was allowed and predicting no change gives 0.70. A change of insulator was 0.69 eV off for electrons, against 0.64, and 0.87 for holes, against 0.92. Without silica, both were about twice as far off as predicting no change. Against internal photoemission, the conduction edges of insulators other than silica lay 0.5 eV too low on silicon, on average, and 0.5 eV too high on germanium. Barriers for holes were 0.7 eV too high on average, and Al₂O₃'s and HfO₂'s on silicon 0.9 to 2.3 eV too high. Nine of the alloy channels weren't compared, SiGe among them. The channel's gap, which the barrier for electrons subtracts, is unchecked, as are the density, the permittivity and the bonds.", "properties": {}}, "caveats": ["By our own rule, a cell is partly crystallised if its cations' strongest Bragg peak is over half a perfect crystal's. Glassy ones have 0.15 to 0.4 of it, and some lie between.", "The hybrid's gaps of these glasses can miss those of real films by about 2 eV either way. Silica's is 9.9 eV against a measured 8.9 (Afanas'ev and Stesmans, 2000)."], "quench_ps": 15.0, "partly_crystallised": false, "density_g_cm3": 2.745, "optical_permittivity_zz": 2.609, "gap_ev": {"r2scan": 5.062, "hse06": 6.083, "dielectric_dependent_pbe0": 8.061, "dielectric_dependent_pbe0_with_vibrations": 8.055}, "cations": {"Ca": {"anions_around": 6.571, "median_bond_angstrom": 2.411}, "P": {"anions_around": 4.0, "median_bond_angstrom": 1.543}}, "largest_force_left_ev_angstrom": 0.031, "structure_from_learned_potential": {"lattice_angstrom": [[11.675, 0.0, 0.0], [0.0, 11.675, 0.0], [0.0, 0.0, 11.675]], "sites_fractional": [["O", 0.5671, 0.9199, 0.3735], ["Ca", 0.5819, 0.8461, 0.9342], ["Ca", 0.5634, 0.4788, 0.336], ["Ca", 0.0262, 0.5385, 0.4488], ["P", 0.8147, 0.9447, 0.8357], ["O", 0.3926, 0.134, 0.0382], ["O", 0.8402, 0.6378, 0.4996], ["O", 0.8017, 0.1368, 0.1226], ["P", 0.062, 0.2513, 0.9879], ["N", 0.2238, 0.7516, 0.0428], ["O", 0.5228, 0.5365, 0.7577], ["P", 0.259, 0.4137, 0.9635], ["Ca", 0.4232, 0.2805, 0.1558], ["O", 0.3962, 0.2005, 0.6848], ["O", 0.711, 0.9919, 0.7695], ["O", 0.3607, 0.9309, 0.0009], ["O", 0.6046, 0.6726, 0.299], ["O", 0.5937, 0.7932, 0.124], ["O", 0.2917, 0.2426, 0.3084], ["Ca", 0.2453, 0.8599, 0.5555], ["P", 0.0826, 0.1066, 0.5706], ["P", 0.8568, 0.3828, 0.9273], ["Ca", 0.0295, 0.4916, 0.1356], ["Ca", 0.3547, 0.1486, 0.4901], ["O", 0.426, 0.7941, 0.2631], ["O", 0.3681, 0.4378, 0.2876], ["P", 0.3771, 0.0567, 0.9377], ["O", 0.0644, 0.8231, 0.172], ["O", 0.0161, 0.6642, 0.0404], ["Ca", 0.5448, 0.4981, 0.0052], ["O", 0.8889, 0.7232, 0.2556], ["P", 0.3831, 0.0832, 0.7433], ["O", 0.2573, 0.464, 0.8449], ["O", 0.1591, 0.4111, 0.341], ["O", 0.6627, 0.6275, 0.8886], ["O", 0.893, 0.7078, 0.6971], ["P", 0.794, 0.698, 0.601], ["N", 0.2805, 0.0796, 0.8407], ["P", 0.9808, 0.9522, 0.384], ["O", 0.0437, 0.2875, 0.1138], ["P", 0.8292, 0.3259, 0.4176], ["O", 0.561, 0.7554, 0.7501], ["Ca", 0.8701, 0.6471, 0.9019], ["P", 0.6067, 0.635, 0.7689], ["O", 0.9035, 0.2821, 0.3173], ["O", 0.3213, 0.6631, 0.6165], ["O", 0.8462, 0.4606, 0.8218], ["N", 0.7752, 0.2228, 0.493], ["P", 0.7561, 0.0314, 0.0633], ["Ca", 0.2793, 0.6108, 0.2168], ["O", 0.9088, 0.3949, 0.4991], ["O", 0.2943, 0.6449, 0.4061], ["O", 0.8507, 0.9495, 0.3879], ["O", 0.0865, 0.8063, 0.6566], ["O", 0.1897, 0.2954, 0.9572], ["Ca", 0.7305, 0.8324, 0.288], ["P", 0.2835, 0.3668, 0.3604], ["O", 0.204, 0.4859, 0.059], ["O", 0.7445, 0.8167, 0.5845], ["O", 0.739, 0.4017, 0.3592], ["O", 0.7474, 0.3101, 0.9435], ["O", 0.9933, 0.1659, 0.6429], ["N", 0.4442, 0.7823, 0.4901], ["O", 0.9184, 0.9558, 0.7602], ["P", 0.6539, 0.2157, 0.5602], ["O", 0.4636, 0.6182, 0.1473], ["O", 0.8646, 0.4595, 0.0376], ["Ca", 0.6476, 0.1622, 0.8525], ["P", 0.3102, 0.8112, 0.9533], ["Ca", 0.2616, 0.6414, 0.7898], ["N", 0.0419, 0.8292, 0.3852], ["O", 0.0065, 0.0079, 0.5065], ["O", 0.1425, 0.1762, 0.4799], ["O", 0.0567, 0.6663, 0.818], ["O", 0.5535, 0.2824, 0.5058], ["O", 0.3165, 0.357, 0.4862], ["Ca", 0.5629, 0.901, 0.6194], ["P", 0.5269, 0.717, 0.2041], ["Ca", 0.9863, 0.0063, 0.1053], ["P", 0.0886, 0.7719, 0.0439], ["O", 0.6345, 0.0318, 0.0215], ["O", 0.0278, 0.0342, 0.2933], ["O", 0.3822, 0.3858, 0.9987], ["O", 0.4712, 0.5566, 0.5008], ["N", 0.4823, 0.05, 0.8424], ["O", 0.2518, 0.836, 0.8394], ["O", 0.8003, 0.9259, 0.1247], ["O", 0.3862, 0.9928, 0.6455], ["O", 0.7047, 0.6179, 0.6694], ["O", 0.8333, 0.0347, 0.9416], ["Ca", 0.7611, 0.3215, 0.1641], ["Ca", 0.8181, 0.016, 0.5806], ["Ca", 0.1082, 0.9774, 0.8164], ["P", 0.0126, 0.7489, 0.2783], ["O", 0.6264, 0.0867, 0.5702], ["O", 0.1684, 0.0344, 0.6349], ["O", 0.7867, 0.8302, 0.8892], ["O", 0.0648, 0.5944, 0.6181], ["N", 0.9699, 0.307, 0.9046], ["O", 0.0808, 0.6352, 0.2784], ["Ca", 0.4467, 0.4012, 0.6283], ["Ca", 0.0851, 0.2232, 0.2997], ["O", 0.3518, 0.9559, 0.3951], ["O", 0.0442, 0.8708, 0.9722], ["Ca", 0.8814, 0.3246, 0.6772], ["P", 0.0329, 0.6946, 0.6934], ["P", 0.3844, 0.6555, 0.5007], ["P", 0.4487, 0.868, 0.3823], ["O", 0.679, 0.2632, 0.6841], ["O", 0.5834, 0.3843, 0.1555], ["O", 0.0715, 0.122, 0.9771], ["O", 0.4118, 0.7324, 0.9362]]}, "structure_after_r2scan": {"lattice_angstrom": [[11.84, -0.05, -0.063], [-0.05, 11.427, 0.126], [-0.063, 0.126, 11.617]], "sites_fractional": [["O", 0.5691, 0.8887, 0.3972], ["Ca", 0.5758, 0.84, 0.9323], ["Ca", 0.5836, 0.4624, 0.3383], ["Ca", 0.131, 0.524, 0.4783], ["P", 0.8165, 0.9568, 0.8298], ["O", 0.4229, 0.1447, 0.0072], ["O", 0.7541, 0.6691, 0.4793], ["O", 0.7922, 0.1203, 0.1264], ["P", 0.0587, 0.2605, 0.0054], ["N", 0.2233, 0.7648, 0.0534], ["O", 0.5538, 0.5251, 0.7584], ["P", 0.2469, 0.4313, 0.9795], ["Ca", 0.4253, 0.2768, 0.1463], ["O", 0.3933, 0.2076, 0.6648], ["O", 0.7219, 0.024, 0.766], ["O", 0.3562, 0.9413, 0.9915], ["O", 0.6134, 0.6538, 0.2722], ["O", 0.5742, 0.8116, 0.1262], ["O", 0.3005, 0.2365, 0.3016], ["Ca", 0.2274, 0.8624, 0.5242], ["P", 0.0927, 0.0971, 0.5803], ["P", 0.8577, 0.3868, 0.9322], ["Ca", 0.0214, 0.5017, 0.159], ["Ca", 0.3714, 0.1473, 0.4732], ["O", 0.4283, 0.7677, 0.2799], ["O", 0.3815, 0.4352, 0.278], ["P", 0.3841, 0.0605, 0.9177], ["O", 0.067, 0.8273, 0.186], ["O", 0.0194, 0.6691, 0.0469], ["Ca", 0.5467, 0.4963, 0.0064], ["O", 0.9019, 0.7185, 0.2746], ["P", 0.3765, 0.0883, 0.7244], ["O", 0.2265, 0.487, 0.8633], ["O", 0.1732, 0.411, 0.3217], ["O", 0.6585, 0.6385, 0.9036], ["O", 0.909, 0.732, 0.6192], ["P", 0.7762, 0.7226, 0.5917], ["N", 0.2827, 0.0938, 0.8279], ["P", 0.9768, 0.9633, 0.3902], ["O", 0.0311, 0.2938, 0.1304], ["P", 0.8433, 0.3168, 0.4187], ["O", 0.5586, 0.7514, 0.7471], ["Ca", 0.8654, 0.6536, 0.9118], ["P", 0.6181, 0.6373, 0.7761], ["O", 0.8732, 0.2259, 0.3285], ["O", 0.3407, 0.5886, 0.6253], ["O", 0.8446, 0.4656, 0.8249], ["N", 0.7818, 0.2595, 0.534], ["P", 0.7531, 0.0157, 0.0597], ["Ca", 0.2854, 0.6121, 0.2182], ["O", 0.9593, 0.3657, 0.4624], ["O", 0.291, 0.6193, 0.4189], ["O", 0.8499, 0.9484, 0.3887], ["O", 0.1222, 0.7054, 0.6098], ["O", 0.1862, 0.3047, 0.9816], ["Ca", 0.7352, 0.8079, 0.3083], ["P", 0.2944, 0.3636, 0.347], ["O", 0.1967, 0.4958, 0.0806], ["O", 0.7342, 0.8461, 0.6036], ["O", 0.7701, 0.4074, 0.3535], ["O", 0.7527, 0.3074, 0.9493], ["O", 0.0353, 0.1819, 0.657], ["N", 0.4172, 0.7714, 0.5091], ["O", 0.9214, 0.9667, 0.7579], ["P", 0.6467, 0.2356, 0.5605], ["O", 0.4575, 0.6228, 0.1293], ["O", 0.8641, 0.4654, 0.0417], ["Ca", 0.6341, 0.1735, 0.856], ["P", 0.2985, 0.8187, 0.9503], ["Ca", 0.2469, 0.6551, 0.7754], ["N", 0.0468, 0.8425, 0.4013], ["O", 0.9891, 0.0379, 0.5061], ["O", 0.1703, 0.1471, 0.4884], ["O", 0.0213, 0.6704, 0.7948], ["O", 0.5629, 0.2998, 0.4778], ["O", 0.3145, 0.3607, 0.4771], ["Ca", 0.5514, 0.9119, 0.6254], ["P", 0.5251, 0.7126, 0.196], ["Ca", 0.9752, 0.0107, 0.1153], ["P", 0.089, 0.7806, 0.0565], ["O", 0.6371, 0.0206, 0.0057], ["O", 0.0273, 0.0417, 0.2964], ["O", 0.3721, 0.4054, 0.0016], ["O", 0.4892, 0.5541, 0.4837], ["N", 0.4788, 0.0393, 0.8156], ["O", 0.2281, 0.8448, 0.8424], ["O", 0.7923, 0.9054, 0.1218], ["O", 0.368, 0.0001, 0.625], ["O", 0.7332, 0.6413, 0.6983], ["O", 0.8396, 0.0291, 0.9466], ["Ca", 0.764, 0.3088, 0.1651], ["Ca", 0.8073, 0.0338, 0.5778], ["Ca", 0.0998, 0.0053, 0.8348], ["P", 0.0219, 0.7523, 0.2985], ["O", 0.6235, 0.1018, 0.5532], ["O", 0.1416, 0.9915, 0.6424], ["O", 0.7792, 0.8357, 0.8695], ["O", 0.0002, 0.5321, 0.6262], ["N", 0.9737, 0.3158, 0.9128], ["O", 0.0954, 0.6422, 0.3039], ["Ca", 0.46, 0.404, 0.6259], ["Ca", 0.0679, 0.2339, 0.3276], ["O", 0.3612, 0.947, 0.3859], ["O", 0.0411, 0.8804, 0.9839], ["Ca", 0.9261, 0.3526, 0.6747], ["P", 0.014, 0.6575, 0.6665], ["P", 0.3882, 0.6308, 0.5081], ["P", 0.4474, 0.8484, 0.3937], ["O", 0.6257, 0.2776, 0.6835], ["O", 0.5879, 0.3732, 0.1532], ["O", 0.0718, 0.1288, 0.9954], ["O", 0.3953, 0.7398, 0.9209]]}, "run_times": ["r²SCAN and HSE06 on the channel's crystal in our DFT code (8 atoms): 44 s on 16 vCPUs (Intel Xeon).", "melt, quench and vibrations of the glass with PET-MAD, 6 runs (112 atoms): 1,315 to 1,462 s each on 4 vCPUs (Intel Xeon).", "r²SCAN relaxation of the glass in our DFT code, 6 runs (112 atoms): 296 to 621 s each on 16 vCPUs (AMD EPYC, Intel Xeon).", "levels of the glass in our DFT code, once with HSE06 and twice with dielectric-dependent PBE0, 6 runs (112 atoms): 212 to 486 s each on 16 vCPUs (AMD EPYC).", "melt and quench of the insulator on the channel with PET-MAD, 10 runs (242 atoms): 621 to 2,629 s each on 16 vCPUs (AMD EPYC, Intel Xeon).", "r²SCAN relaxation of the stack in our DFT code, 10 runs (242 atoms): 338 to 1,122 s each on 16 vCPUs (AMD EPYC, Intel Xeon)."]}